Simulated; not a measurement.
{"formula": "C28H24Cd2N6O12", "space_group": "P-1", "property": "refractive index and optical absorption", "method": {"name": "r²SCAN+rVV10 by independent particles, moved to HSE06's gap, without excitons, local fields, phonons or spin–orbit coupling", "program": "dft", "known_error": "In our tests on 54 crystals with direct gaps over 1.2 eV, it missed the refractive index measured below the gap by 3% on average, while Abbe numbers were about a quarter too high, and absorption near the edge was often only half the measured."}, "notes": ["Local fields would lower the index and the absorption most for light polarised perpendicular to its chains.", "The onsets share the error of HSE06's gap. In our tests on 150 semiconductors to which it gave 1 to 4 eV, HSE06 missed the measured gap by 0.3 eV on average, and was up to about 1 eV too narrow in ionic ones.", "Coordinates of k are in the reciprocal axes of the conventional cell.", "The remaining notes are on the crystal's structure and ground state.", "The gap in r²SCAN+rVV10 is typically 20 to 30% too narrow, by our tests."], "structure": {"cell": {"a": 7.646, "b": 9.205, "c": 11.159, "alpha": 102.71, "beta": 105.83, "gamma": 105.81}, "sites": [["N", "2i", 0.0431, 0.2803, 0.2762], ["N", "2i", 0.1097, 0.3842, 0.6834], ["N", "2i", 0.2228, 0.0212, 0.7953], ["H", "2i", 0.0805, 0.7813, 0.1607], ["H", "2i", 0.1627, 0.4598, 0.0129], ["H", "2i", 0.2431, 0.6269, 0.6139], ["H", "2i", 0.2614, 0.4782, 0.4155], ["H", "2i", 0.3245, 0.052, 0.2243], ["H", "2i", 0.3465, 0.6053, 0.2546], ["H", "2i", 0.3567, 0.2153, 0.7505], ["H", "2i", 0.3477, 0.843, 0.4011], ["H", "2i", 0.4057, 0.7418, 0.5827], ["H", "2i", 0.4477, 0.6181, 0.0159], ["H", "2i", 0.4789, 0.0165, 0.6345], ["H", "2i", 0.5094, 0.2687, 0.1617], ["Cd", "2i", 0.0549, 0.8464, 0.578], ["C", "2i", 0.0159, 0.7388, 0.9519], ["C", "2i", 0.0545, 0.8006, 0.8526], ["C", "2i", 0.1172, 0.8304, 0.0871], ["C", "2i", 0.1306, 0.4114, 0.088], ["C", "2i", 0.1952, 0.9583, 0.8901], ["C", "2i", 0.1825, 0.4203, 0.3112], ["C", "2i", 0.2308, 0.4905, 0.2198], ["C", "2i", 0.2511, 0.9787, 0.1222], ["C", "2i", 0.2937, 0.0457, 0.0253], ["C", "2i", 0.3449, 0.169, 0.8303], ["C", "2i", 0.3569, 0.1375, 0.5094], ["C", "2i", 0.428, 0.2003, 0.0591], ["C", "2i", 0.4527, 0.2624, 0.9611], ["C", "2i", 0.4931, 0.9337, 0.4413], ["O", "2i", 0.0167, 0.7498, 0.3425], ["O", "2i", 0.1456, 0.422, 0.5872], ["O", "2i", 0.1916, 0.0796, 0.5201], ["O", "2i", 0.1971, 0.4756, 0.7967], ["O", "2i", 0.2983, 0.7378, 0.6173], ["O", "2i", 0.396, 0.2423, 0.4571]], "relaxed_in": "r²SCAN+rVV10", "starting_structure": "a measured one from the Crystallography Open Database"}, "values": {"refractive_index_at_long_wavelengths": 1.85, "electronic_permittivity": 3.41, "refractive_index_at_589_nm": 1.92, "refractive_index_at_589_nm_by_polarisation": {"at 26° from a": 1.56, "at 14° from c": 1.97, "at 43° from b": 2.18}, "birefringence_at_long_wavelengths": 0.516, "birefringence_at_589_nm": 0.615, "abbe_number": 15, "onset_of_direct_absorption_at_1_per_μm_eV": 3.74, "onset_above_band_gap_eV": 0.02, "onset_of_direct_absorption_at_10_per_μm_eV": 4.02, "direct_absorption_at_589_nm_per_μm": 0, "efficiency_of_an_ideal_solar_cell_0.5_μm_thick_by_direct_absorption_percent": 0.4}, "ground_state": {"method": "r²SCAN+rVV10", "program": "dft", "energy_above_hull_meV_per_atom": 274, "magnetic_order": "none"}, "notes_on_the_results": {"notes": ["Every transition is moved up by 0.69 eV, which makes the least direct gap 3.74 eV, as in HSE06. That is also its band gap, to within 0.02 eV.", "The transition across r²SCAN+rVV10's least direct gap, at a point near k = (−0.51, 0.27, 0.52), is weak: its Kane energy 2|p|²/m is 0.12 eV, as a mean over polarisations. The first transition at that point whose mean Kane energy is 1 eV or more lies 0.33 eV higher.", "Some polarisation reaches 1 per μm at 3.74 eV, and at 4.02 eV all of them do, a spread of 0.29 eV. The first polarisation lies at 35° from b and the last at 30° from a, 77° apart.", "Up to 11 eV, the mean ε₂, smoothed by 0.1 eV, has 6 peaks, of which the lowest in energy and the most prominent are 6.1 at 4.6 eV, 2.4 at 6.4 eV, 1.7 at 7.2 eV and 2.2 at 7.9 eV."]}, "run_times": {"this_property": ["HSE06 single point with band energies (72 atoms, 12 k-points, bands at 8 k-points): 47 s on 32 vCPUs (AMD EPYC).", "r²SCAN+rVV10 single point with independent-particle optics (72 atoms, 36 k-points, 309 bands, k·p interpolation between the k-points): 93 s on 16 vCPUs (AMD EPYC).", "r²SCAN+rVV10 single point with independent-particle optics (72 atoms, 36 k-points, 1 k-point for the optics, 100 empty bands): 54 s on 16 vCPUs (AMD EPYC).", "Together these used 64 vCPU-minutes."]}}